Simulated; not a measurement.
{"formula": "Sc3GeN", "space_group": "Pm-3m", "property": "orbital make-up of the electronic states", "method": {"name": "r²SCAN, with Löwdin's projections of the states", "program": "our DFT code", "known_error": "In our tests on 61 crystals, our DFT code and VASP agreed within 0.05 eV on a centre and 1 point on a share nine times in ten, but another choice of orbitals often changes a share by 10 to 60% of itself, and typically moves a centre by 0.1 eV, or by 0.3 for an early metal's d and 0.7 for a metal's p."}, "notes": ["Our DFT code projects the states on free atoms' orbitals, made orthogonal by Löwdin's method, and our own script averages over energy, so counts and shares are approximate.", "A shell's centre is the mean energy of the middle 80% of its filled states, over all its element's atoms, and its marks are the means around their 10% and 90% points. Its count includes its share of the bonds, so a formally empty shell has one too.", "What a shell has below the lowest energy that is counted, as in the 2s bands of N, O and F, is left out, so its count can be short.", "Energies are from the Fermi level, and states are counted down to −12 eV, or −17 for Ge 4s. A shell may have gaps between its marks, so its centre is a mean and needn't be a level. Weight in a distant band can pull a mark far out, and the centre too.", "Densities of states are of both spins, and are converged to about 5%, except beside narrow peaks and in dips. Those at the Fermi level are averaged over about 0.1 eV, so beside a steep edge they take in its tail.", "The rest of the states lies in shells that aren't named, such as most elements' outer s, or in no orbital, as between the atoms. Most metals' empty p shells aren't projected on, so their neighbours' counts and shares take in part of that weight.", "The d shell of Sc is wide enough to take in part of the neighbours' states, so its weight in the filled states and at the Fermi level can be too high."], "values": {"filled_shells": {"Sc 3d": {"electrons_per_atom": 1.8, "centre_eV": -2.67, "lower_mark_eV": -6.2, "upper_mark_eV": -0.2}, "Ge 4s": {"electrons_per_atom": 1.4, "centre_eV": -9.33, "lower_mark_eV": -9.7, "upper_mark_eV": -8.2}, "Ge 4p": {"electrons_per_atom": 3.4, "centre_eV": -3.1, "lower_mark_eV": -4.6, "upper_mark_eV": -2.3}, "N 2p": {"electrons_per_atom": 4.2, "centre_eV": -4.93, "lower_mark_eV": -6.0, "upper_mark_eV": -3.8}}, "states_at_the_fermi_level_per_eV_per_atom": 0.56, "mean_states_per_eV_per_atom_in_ranges_from_the_fermi_level": {"−1.5 to 0 eV": 0.27, "−0.3 to 0 eV": 0.54, "0 to 0.3 eV": 0.6, "0 to 1.5 eV": 0.99}, "shares_at_the_fermi_level_percent": {"Sc 3d": 88, "Ge 4p": 4, "N 2p": 2, "Ge 4s": 1, "the rest": 6}, "states_at_the_fermi_level_per_eV_per_atom_of_its_element": {"Sc 3d": 0.82, "Ge 4s": 0.016, "Ge 4p": 0.12, "N 2p": 0.05}}, "structure": {"cell": {"a": 4.348}, "sites": [["Sc", "3c", 0, 0.5, 0.5], ["Ge", "1a", 0, 0, 0], ["N", "1b", 0.5, 0.5, 0.5]], "relaxed_in": "r²SCAN", "starting_structure": "a calculated one from the Alexandria database"}, "ground_state": {"method": "r²SCAN", "program": "our DFT code", "energy_above_hull_meV_per_atom": 85, "magnetic_order": "none"}, "notes_on_the_results": {"notes": ["Within 1.5 eV of the Fermi level the density of states, per eV and atom and averaged over about 0.1 eV, is highest (2.04) at +1.00 eV. It stays above half of that from +0.58 to +1.13 eV. Within 1.5 eV of the Fermi level it is lowest (0.012) at −1.45 eV."]}, "run_times": {"this_property": ["Our DFT code, r²SCAN single point with density of states (5 atoms, 8×8×8 k-mesh, 15×15×15 k-mesh for the density of states): 13 s on 4 vCPUs (AMD EPYC)."]}}